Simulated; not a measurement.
{"step": "ScCp2* + H* → Sc(Cp)* + CpH*", "abbreviations": {"CpH": "cyclopentadiene, C5H6", "Cp": "cyclopentadienyl, C5H5"}, "face": "Al₃Sc(111)", "about": "Part of a network of reactions for the thermal atomic layer deposition of Al3Sc on itself. The slab was cut from the crystal at rev-vdW-DF2's lattice (a = 4.094 Å), and is 7.3 Å thick, with its lowest 50% of atoms held and Al and Sc outermost. In rev-vdW-DF2 it had the lowest surface energy of 9 endings of 5 low-index faces that aren't polar, each in its smallest cell, at chemical potentials midway between those of the film's equilibria with its two neighbouring solids. In rev-vdW-DF2's tests of this slab with Cl, CO and an adatom, a finer k-mesh than the energies' moved an energy of adsorption by up to 0.03 eV (2.3%), a wider cell (where the site was the same) by 0.04 eV (2.8%), and more held layers by 0.11 eV (7.6%), where the percentages are of those energies' mean size.", "method": "Plane-wave PAW DFT in our DFT code. rev-vdW-DF2 made the structures and vibrations, from starts that learned potentials proposed, and r²SCAN+rVV10, optB88-vdW and RPBE are single points on those structures. optB88-vdW is close kin to rev-vdW-DF2, so their agreement shows little, and RPBE has no dispersion, so it binds large fragments too weakly. A star marks what is adsorbed. Each fragment is alone in its cell on a clean face, where a film that grows is crowded and rough. Energies are electronic, with no zero-point energy unless they say so. The slab is Al84Sc28, with its lowest 56 atoms held, in a cell of 2.03 nm² by 27.5 Å, with a dipole correction. Its k-mesh is 2×2 shifted for structures and 2×2 shifted for energies, which are extrapolated from a Gaussian smearing of 0.2 eV. Each energy had a search for lower electronic states. rev-vdW-DF2's also tested for a magnet, and the other methods have spin only where it found one. Wavenumbers are with the slab held still, so by the reduced mass the stretch of a bond to one of its atoms is too low, by up to about half where that atom is much the lighter. Reactants and products are each at their lowest found, and apart, from runs that aren't among those timed here. Atoms count as bonded within 1.22 times the sum of their covalent radii plus 0.1 Å, and hollows of different stacking aren't told apart.", "search": "The learned potential PET-MAD began 64 scans, and refined the lowest. Another learned potential climbed from 32 copies of the lowest tops. DFT tried 2 of the lowest paths, and a lower one may exist. Moves between sites and conformers are taken to be faster than the step. One calculator jumped between all these structures, which is the likely cause of any warning on its trajectory's energy.", "known_errors": ["Against 15 barriers of small molecules on Ru, Rh, Ir and NiAl, derived from measurements (three are those of functionals that match molecular beams, one of them RPBE), the mean absolute error was 0.41 eV (46% of the mean size) in rev-vdW-DF2, 0.50 (55%) in r²SCAN+rVV10, 0.35 (39%) in optB88-vdW and 0.16 (18%) in RPBE. On average rev-vdW-DF2 put the 7 from the gas 0.56 eV (77%) too low, the 5 splittings on the surface 0.29 eV (31%) too low and the 3 recombinations 0.28 eV (22%) too high. In rev-vdW-DF2, 29 differences between them of over 0.2 eV (0.87 on average) were 58% off, and 86% had the right sign. So rev-vdW-DF2 missed our pass mark (0.2 eV and 25%, with differences under 50% off and 85% right in sign). RPBE met it. Trends between faces are barely tested. No measured case had a halogen, a precursor or a large ligand, or was on Mo or a silicide.", "In all 26 whole reactions that were checked against tabulated enthalpies (of metal halides, carbonyls and RuO₄), all four methods put the way from the gaseous precursor to the film too far uphill, by a mean 1.6 to 1.9 eV a molecule (47% to 57% of the mean size). Their spread doesn't show this error, and how it's shared among the steps is unknown.", "A random 162 steps were searched again on PET-MAD alone, about three times as hard and from another seed. In rev-vdW-DF2 its top was over 0.1 eV lower (about 14% of a typical barrier) in 24, and that much higher in 11. Only 10 of the lower ones were converged saddles that lead to the products, and those were at most 0.5 eV lower.", "As a test of the program alone, VASP made r²SCAN+rVV10 single points on the same structures for 1099 steps of smaller fragments without spin. Its barriers differed from our DFT code's by a mean 0.004 eV (0.6% of their mean size), and by at most 0.03."], "outcome": "On the lowest proposed path DFT couldn't converge this step's saddle, so the barrier is only an estimate, which may be too high or too low. The top is no stationary point: DFT relaxed it with its reacting coordinates held where PET-MAD's path was highest, and with springs on any other bond within the adsorbate that was about to part. Its distances from the slab were held too, as a first relaxation slid away from that point or was otherwise unsound. ", "reaction_energy_eV": {"rev-vdW-DF2": 0.78, "r²SCAN+rVV10": 0.79, "optB88-vdW": 0.84, "RPBE": 0.61, "range": "0.23 eV, 30% of their mean size (0.06 eV without RPBE)", "signs": "agree"}, "in_rev-vdW-DF2": {"apart": {"ScCp2*": "Sc to 3 Al and 1 Sc; C to 1 Sc (×5)", "H*": "H to 2 Al and 1 Sc", "Sc(Cp)*": "Sc to 3 Al and 1 Sc", "CpH*": "C to 1 Sc (×2); C to 1 Al and 1 Sc (×2)"}, "at_the_top": {"bonds_to_the_slab_Å": {"Sc1–Al(s)": [2.79, 2.82, 2.96], "Sc1–Sc(s)": [3.7], "C12–Sc(s)": [2.59], "C14–Sc(s)": [2.6], "C16–Sc(s)": [2.57], "C20–Sc(s)": [2.58]}, "own_bonds_Å": {"Sc1–C2": 2.45, "Sc1–C4": 2.48, "C2–C4": 1.42, "Sc1–C6": 2.47, "C4–C6": 1.42, "Sc1–C8": 2.47, "C6–C8": 1.42, "Sc1–C10": 2.45, "C2–C10": 1.43, "C8–C10": 1.42, "Sc1–H13": 2.25, "C12–C14": 1.42, "C14–C16": 1.44, "C16–C18": 1.54, "C12–C20": 1.41, "C18–C20": 1.52}, "bader_charge_e": -0.08, "bader_charges_e": {"Sc1": 1.4, "C2": -0.17, "C4": -0.14, "C6": -0.2, "C8": -0.15, "C10": -0.17, "C12": -0.18, "C14": -0.17, "C16": -0.38, "C18": 0.04, "C20": -0.23}, "work_function_eV": {"clean": 4.43, "with_it": 3.83}, "d_band_centre_of_the_bonded_atoms_when_clean_eV": 1.96, "largest_move_of_a_slab_atom_Å": 0.43, "wavenumbers_cm-1": "51i 37 48 63 75 102 113 119 136 166 184 233 278 296 348 393 547 596 600 638 676 728 760 764 773 788 812 824 826 833 866 883 931 931 953 966 1002 1011 1033 1045 1049 1080 1087 1112 1172 1229 1240 1294 1342 1353 1363 1397 1408 1415 1419 2768 2947 2999 3022 3034 3084 3113 3113 3119 3126 3135"}}, "notes": ["Whatever has over nine atoms other than H is in a wider cell than the rest. Each energy is taken against its own cell's clean slab."], "run_times": ["a search for a fragment's poses with the learned potential PET-MAD (133 atoms): 1,210 s on 16 vCPUs (AMD EPYC).", "a search for a step's saddles with the learned potential PET-MAD (134 atoms): 7,152 s on 16 vCPUs (AMD EPYC).", "rev-vdW-DF2 search for a saddle and its ends in our DFT code, with the learned potential PET-MAD choosing the steps (134 atoms): 14,918 s on 16 vCPUs (Intel Xeon).", "rev-vdW-DF2 relaxation of a slab in our DFT code (112 atoms): 53 s on 16 vCPUs (AMD EPYC).", "rev-vdW-DF2 single point on a slab in our DFT code, with a search for lower electronic states, 3 runs (112 to 134 atoms): 47 to 405 s each on 16 vCPUs (AMD EPYC, Intel Xeon).", "r²SCAN+rVV10 single point on a slab in our DFT code, with a search for lower electronic states, 2 runs (112 to 134 atoms): 153 to 334 s each on 16 vCPUs (AMD EPYC, Intel Xeon).", "optB88-vdW single point on a slab in our DFT code, with a search for lower electronic states, 2 runs (112 to 134 atoms): 37 to 46 s each on 16 vCPUs (AMD EPYC).", "RPBE single point on a slab in our DFT code, with a search for lower electronic states, 2 runs (112 to 134 atoms): 37 to 132 s each on 16 vCPUs (AMD EPYC, Intel Xeon).", "searches for saddles and their ends with a learned potential, and not DFT (134 atoms): 32 s on one shared H100.", "rev-vdW-DF2 relaxation of a held top in our DFT code, with the learned potential PET-MAD choosing the steps (134 atoms): 105 s on 16 vCPUs (AMD EPYC).", "rev-vdW-DF2 force constants of an adsorbate by finite differences in our DFT code, 4 runs (134 atoms): 775 to 3,243 s each on 16 vCPUs (AMD EPYC, Intel Xeon)."]}